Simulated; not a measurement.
{"molecule": "PCl3", "what": "The cross section and rate for the ionisation of phosphorus trichloride by electrons, with its polarisability, in the gas", "formula": "Cl3P", "about": "Each species is calculated as one molecule in vacuum, in its lowest form found. Molecules are chosen to fill series, and some have never been made.", "series": ["The ions of MCl3, in the gas", "The ions of PCl2X, in the gas", "The ions of PX3, in the gas", "The ions of PH₃₋ₙClₙ, in the gas", "The ions of P(iPr)₃₋ₙClₙ, in the gas", "The ions of PF₃₋ₙClₙ, in the gas", "The ions of PClₙ, in the gas", "The ions of PCl₃₋ₙBrₙ, in the gas", "The ions of PCl₃₋ₙ(NCO)ₙ, in the gas", "The ions of PCl₃₋ₙ(NHMe)ₙ, in the gas", "The ions of PCl₃₋ₙ(OEt)ₙ, in the gas", "The ions of PCl₃₋ₙ(SH)ₙ, in the gas", "The ions of PCl₃₋ₙ(SMe)ₙ, in the gas"], "method": {"structure": "The lowest form found of the neutral, a singlet, from starts that the learned potential OrbMol-v2 proposed. It was relaxed in ωB97X-D3(BJ), in PySCF.", "cross_section": "The binary-encounter-Bethe (BEB) model of Kim and Rudd (Phys. Rev. A 50, 3954), a formula with no fitted constant, on the binding and kinetic energies of Hartree–Fock orbitals from PySCF 2.15.1. Those are in def2-TZVP. The level with the largest share (94%) of the orbital that ωB97X-D3(BJ)'s ion lacks is moved to ωB97M-V's vertical ionisation energy, as is any that lies above that, and the others keep Hartree–Fock's energies, which are often too deep. The rates depend strongly on those levels, so they're rougher than the peak. It's the total over all the ions that a collision gives, but leaves out excitation followed by autoionisation. Orbitals of like energies are listed together. Atoms beyond Ne have that basis uncontracted, and SBKJC core potentials, after Huo and Kim (Chem. Phys. Lett. 319, 576). Ionisation from those cores is left out.", "on_G₀W₀'s_levels": "The same sum, on ωB97X-D3(BJ)'s orbitals in that basis, with their binding energies from PySCF's G₀W₀ (density-fitted, by analytic continuation), and with no level moved. Each estimates a band of the photoelectron spectrum, without spin–orbit coupling, though beyond about 20 eV a real band often breaks up into satellites. Levels that DFT puts deeper than 40 eV only keep DFT's energies, and are marked so. A level's make-up is Löwdin's, in the free atoms' orbitals.", "dipole_and_polarisability": "ωB97M-V without its VV10 term, in PySCF, with all electrons in x2c-TZVPPall and diffuse functions. The polarisability is the electronic part alone, from the dipole in small static fields."}, "checks_against_measurements": ["On 13 measured peak cross sections of main-group molecules (etchants, CO2 and halides of Si, Ga, Ge and Sn), BEB on Hartree–Fock's levels is off by a mean of 1.54 Å² (20.6%), and it misses the limits that were set beforehand (20% in values, 50% in their differences, and 85% of those with the right sign). Its mean signed error is -9.8%, and its largest is 3.71 Å². Its differences between related molecules are 38% off, and 10 of the 11 that are clearly not zero have the right sign. On those 13, BEB on G₀W₀'s levels is off by 22.7%, and misses the limits too. On 7 more (alcohols, oxides of nitrogen and C2H2), which are too few to judge, the two are off by 12.5% and 20.6%, or 16.1% and 19.5% with a rough value for SiMe4.", "The rates, and the cross sections away from the peak, aren't checked.", "On 240 measured photoelectron bands up to 20 eV, of 50 small closed-shell molecules with no metal (matched in order), G₀W₀ is off by a mean of 0.24 eV (1.6%) and at most 1.0 eV, which passes the limit of 3% that was set beforehand. On 58 measured first bands of closed shells, many with heavy atoms, G₀W₀ is off by a mean of 0.15 eV (1.3%) and at most 0.5 eV, which passes the limit of 3% that was set beforehand. Radicals' aren't checked.", "On 16 measured polarisabilities (of hydrides, halides, three metallocenes and OsO4), ωB97M-V is off by a mean of 0.31 Å³ (3.6%), which passes the limit of 6% that was set beforehand, as do its trends. Its mean signed error is -2.2%, and its largest is 0.93 Å³. Its differences between related molecules are 11% off, and 23 of the 23 that are clearly not zero have the right sign."], "vertical_ionisation_energy_eV": {"ωB97M-V": 10.42, "PBE0-D3(BJ)": 10.27, "r²SCAN-D4": 10.14, "B2GP-PLYP-D3(BJ)": 10.36, "CCSD(T)": 10.46}, "Hartree–Fock_orbitals_[binding_eV,kinetic_eV,electrons]": [[10.8, 22.2, 2, "moved to the ionisation energy"], [12.6, 25.6, 2], [12.9, 25.1, 4], [14.0, 22.7, 4], [15.5, 18.5, 2], [16.4, 21.5, 4], [21.7, 16.7, 2], [30.3, 15.0, 4], [32.4, 11.5, 2]], "BEB_cross_section_Å²": {"12 eV": 0.235, "15 eV": 1.34, "20 eV": 4.23, "30 eV": 8.21, "50 eV": 11.4, "70 eV": 12.0, "100 eV": 11.5, "200 eV": 8.85, "500 eV": 5.06, "1000 eV": 3.03}, "its_peak": {"eV": 70, "Å²": 12.0}, "BEB_rate_coefficient_for_Maxwellian_electrons_m³_per_s": {"kT = 2 eV": {"value": 2e-16, "with_the_methods'_highest_and_lowest_ionisation_energies": [2e-16, 2.2e-16]}, "kT = 3 eV": {"value": 1.9e-15, "with_the_methods'_highest_and_lowest_ionisation_energies": [1.9e-15, 2.1e-15]}, "kT = 5 eV": {"value": 1.4e-14, "with_the_methods'_highest_and_lowest_ionisation_energies": [1.4e-14, 1.5e-14]}, "kT = 10 eV": {"value": 8.1e-14, "with_the_methods'_highest_and_lowest_ionisation_energies": [8e-14, 8.2e-14]}}, "on_G₀W₀'s_levels": {"G₀W₀_levels_[binding_eV,kinetic_eV,electrons,make-up]": [[10.5, 22.9, 2, "53% Cl 3p, 27% P 3p"], [11.9, 25.9, 2, "100% Cl 3p"], [12.1, 25.2, 4, "99% Cl 3p"], [13.1, 22.8, 4, "98% Cl 3p"], [14.5, 18.2, 2, "66% Cl 3p, 27% P 3p"], [15.5, 21.5, 4, "70% Cl 3p, 21% P 3p"], [19.7, 16.9, 2, "35% P 3s, 34% Cl 3p"], [25.7, 15.2, 4, "87% Cl 3s"], [27.6, 11.3, 2, "64% Cl 3s, 25% P 3s"]], "BEB_cross_section_Å²": {"12 eV": 0.221, "15 eV": 1.81, "20 eV": 5.13, "30 eV": 9.56, "50 eV": 12.9, "70 eV": 13.4, "100 eV": 12.7, "200 eV": 9.71, "500 eV": 5.5, "1000 eV": 3.28}, "its_peak": {"eV": 68, "Å²": 13.4}, "BEB_rate_coefficient_for_Maxwellian_electrons_m³_per_s": {"kT = 2 eV": 2.5e-16, "kT = 3 eV": 2.4e-15, "kT = 5 eV": 1.7e-14, "kT = 10 eV": 9.5e-14}, "agreement": "Its first level, at 10.53 eV, is 1% above ωB97M-V's vertical ionisation energy. Its peak is 12% above that on Hartree–Fock's levels, and its rate at kT = 3 eV is 25% above theirs."}, "in_ωB97M-V": {"dipole_moment_D": 0.58, "mean_polarisability_Å³": 10.3}, "atoms_in_ωB97X-D3(BJ)_Å": "P 0.000 0.000 0.000; Cl 1.656 -1.001 -0.645; Cl 0.801 1.848 0.319; Cl -0.104 -0.681 1.920", "run_times": ["ωB97X-D3(BJ) relaxations of a neutral species, with its vibrations, and its single points in four functionals and with spin–orbit coupling, and its ions at that structure, its Hartree–Fock orbitals and its dipole in small fields, in PySCF (4 atoms): 160 s on 4 vCPUs (AMD EPYC).", "ωB97X-D3(BJ) single points of a neutral and its cation, with the neutral's Hartree–Fock orbitals and G0W0 levels, in PySCF (4 atoms): 35 s on 4 vCPUs (AMD EPYC)."]}